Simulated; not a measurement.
{"material": "P6₃/mmc Tc(10-10) on Cmcm YGe(001)", "family": "joints between two conductors", "design": {"substrate": "YGe", "film": "Tc", "fit": 1}, "method": "One abrupt interface between two stoichiometric slabs in vacuum, at 0 K, with the film strained to the substrate. Indices are on the axes of each space group's standard setting. Each crystal was relaxed beforehand in r²SCAN+rVV10 in VASP. The learned potential PET-MAD ranked its faces and endings, and with D3 chose the arrangement, and but for magnetic metals and some other magnets set the film's thinning and inner displacements and each slab's far face, which DFT holds as they are. r²SCAN+rVV10 in our DFT code (PAW, 480 eV, dipole correction) relaxed up to 6 Å on each side of the interface, and the same atoms of each slab alone, for up to three pairs of endings. The values are those of the pair with the highest work of separation less the cost of its two cuts, which is the potential's less what the bare slabs gain in DFT.", "check_against_measurements": {"summary": "The works were compared with published values for 30 pairs. The 6 pairs of solid elements, whose values rest on estimated surface energies, were 0.27 J/m² off (root mean square), but the 24 of a metal on a carbide, nitride or boride, mostly measured as liquid drops and then raised by 28% (the median by which the solid metals' calculated surface energies exceed their liquids' measured surface tensions), were 1.3 J/m² too high on average, and their differences hardly beat predicting none (1.15 against 1.26 J/m²). The work functions of 41 faces, nearly all of elements, were 0.31 eV off, and 0.11 eV too low on average. Works between other compounds, and the distance, are unchecked. About a fifth of the library was added after this comparison: most of its magnets, ordered alloys and semimetals, every crystal of over 24 atoms, and those with Pr, Nd or a noble gas.", "properties": {"work of separation": {"bar": "missed, with an error in a change of 1.18 J/m², against a bar of 0.45 and 1.44 for predicting no change", "least_change_taken_as_resolved": "1.45 J/m²"}, "contact potential": {"bar": "missed, with an error in a change of 0.41 eV, against a bar of 0.30 and 0.82 for predicting no change", "least_change_taken_as_resolved": "0.45 eV"}}}, "warnings": ["Nothing tests how far the two crystals would react in time, or whether this interface could be grown. Other faces, endings or oxygen contents can give very different values."], "substrate": {"formula": "YGe", "space_group": "Cmcm", "lattice_lengths_A": [4.276, 10.685, 3.942], "face": "(001)", "cells_in_the_ending": 1, "outer_planes_before_relaxing": "YGe, YGe at 2.0 Å", "on_the_relaxed_bare_face": "each element's outermost atom lies at a depth of 0.0 Å for Ge and 0.1 Å for Y", "bare_work_function_eV": 3.26}, "film": {"formula": "Tc", "space_group": "P6_3/mmc", "lattice_lengths_A": [2.733, 2.733, 4.377], "face": "(10-10)", "cells_in_the_ending": 1, "outer_planes_before_relaxing": "Tc, Tc at 0.8 Å, Tc at 2.4 Å", "note": "The lattice lengths are the unstrained crystal's, and the bare levels the strained film's.", "bare_work_function_eV": 4.63}, "fit": "4 cells of Tc(10-10) on 2 of YGe(001), with [0001] along [100], in 45.7 Å² and 64 atoms; the film is strained by −2.3% and −2.3% in the plane and +2.7% along its normal", "values": {"work_of_separation_J_per_m2": 2.94, "shortest_distance_across_A": 2.57, "contact_potential_eV": 1.36}, "standard_errors": {}, "definitions": {"work_of_separation_J_per_m2": "The energy to part the interface into two relaxed slabs, with the film still strained.", "shortest_distance_across_A": "The shortest distance between an atom of the substrate and one of the film.", "contact_potential_eV": "The film's work function less the substrate's, on the bare faces that join."}, "search": ["the learned potential PET-MAD, with D3's dispersion, relaxed 32 placings, and has a work of separation of 3.30 J/m² for this one", "YGe ends, before relaxing and in one cell of its face, in YGe, YGe at 2.0 Å", "Tc ends, before relaxing and in one cell of its face, in Tc, Tc at 0.8 Å, Tc at 2.4 Å"], "other_endings": [], "bonding": "shortest distance across 2.57 Å (Tc–Ge, the film's atom first); contacts within 1.17 times their covalent radii and 0.7 Å of both atoms' shortest: Tc–Ge 13.1 per nm² at 2.57–2.92 Å, Tc–Y 13.1 per nm² at 2.75–3.12 Å", "structure": {"cell_A": [[4.276, 0.0, 0.0], [0.0, 10.685, 0.0], [0.0, 0.0, 35.84]], "symbols": "Y Ge Y Ge Y Ge Y Ge Y Ge Y Ge Y Ge Y Ge Y Ge Y Ge Y Ge Y Ge Tc Tc Tc Tc Tc Tc Tc Tc Tc Tc Tc Tc Tc Tc Tc Tc Tc Tc Tc Tc Tc Tc Tc Tc Tc Tc Tc Tc Tc Tc Tc Tc Tc Tc Tc Tc Tc Tc Tc Tc", "substrate_atoms": 24, "positions_from_the_learned_potential_A": [[0.0, 1.48, 6.76], [0.0, 4.72, 6.7], [2.14, 3.93, 8.7], [2.14, 0.96, 8.72], [0.0, 1.52, 10.73], [0.0, 4.49, 10.74], [2.08, 3.87, 12.69], [2.14, 0.91, 12.72], [4.26, 1.51, 14.75], [4.12, 4.47, 14.61], [1.78, 3.92, 16.69], [2.09, 0.97, 16.85], [2.14, 6.82, 6.76], [2.14, 10.06, 6.7], [0.0, 9.27, 8.7], [0.0, 6.3, 8.72], [2.14, 6.86, 10.73], [2.14, 9.83, 10.74], [0.05, 9.21, 12.69], [4.28, 6.25, 12.72], [2.15, 6.85, 14.74], [2.29, 9.81, 14.61], [0.35, 9.26, 16.69], [0.05, 6.32, 16.85], [1.07, 0.88, 29.14], [3.21, 10.24, 28.39], [1.07, 10.24, 26.85], [3.21, 8.9, 25.99], [1.07, 0.89, 24.39], [3.2, 10.25, 23.55], [1.05, 10.26, 21.94], [3.17, 8.9, 21.16], [1.03, 0.88, 19.49], [3.07, 10.23, 18.79], [1.07, 3.56, 29.14], [3.21, 2.22, 28.39], [1.07, 2.22, 26.85], [3.21, 0.89, 25.99], [1.07, 3.57, 24.39], [3.21, 2.23, 23.56], [1.07, 2.21, 21.96], [3.2, 0.9, 21.07], [1.14, 3.53, 19.66], [3.28, 2.26, 18.71], [1.07, 6.23, 29.14], [3.21, 4.9, 28.39], [1.07, 4.9, 26.85], [3.21, 3.56, 25.99], [1.07, 6.24, 24.39], [3.22, 4.91, 23.55], [1.09, 4.91, 21.95], [3.25, 3.56, 21.16], [1.11, 6.22, 19.49], [3.35, 4.88, 18.78], [1.07, 8.9, 29.14], [3.21, 7.57, 28.39], [1.07, 7.57, 26.85], [3.21, 6.23, 25.99], [1.07, 8.91, 24.39], [3.21, 7.57, 23.56], [1.07, 7.55, 21.96], [3.22, 6.25, 21.07], [1.0, 8.87, 19.66], [3.14, 7.6, 18.71]], "relaxed_positions_A": [[0.0, 1.48, 6.76], [0.0, 4.72, 6.7], [2.14, 3.93, 8.7], [2.14, 0.96, 8.72], [0.0, 1.52, 10.73], [0.0, 4.49, 10.74], [2.09, 3.94, 12.7], [2.15, 1.0, 12.74], [4.28, 1.59, 14.75], [4.13, 4.56, 14.66], [1.88, 3.95, 16.7], [2.06, 0.95, 16.85], [2.14, 6.82, 6.76], [2.14, 10.06, 6.7], [0.0, 9.27, 8.7], [0.0, 6.3, 8.72], [2.14, 6.86, 10.73], [2.14, 9.83, 10.74], [0.05, 9.29, 12.7], [4.27, 6.35, 12.74], [2.14, 6.93, 14.75], [2.28, 9.9, 14.66], [0.27, 9.29, 16.7], [0.08, 6.29, 16.85], [1.07, 0.8, 29.14], [3.21, 10.16, 28.38], [1.07, 10.16, 26.85], [3.21, 8.82, 25.99], [1.07, 0.81, 24.39], [3.19, 10.17, 23.56], [1.06, 10.16, 21.98], [3.14, 8.84, 21.2], [0.99, 0.73, 19.55], [3.0, 10.16, 18.81], [1.07, 3.48, 29.14], [3.21, 2.15, 28.38], [1.07, 2.14, 26.85], [3.21, 0.81, 25.99], [1.07, 3.49, 24.39], [3.22, 2.15, 23.55], [1.06, 2.12, 21.99], [3.19, 0.82, 21.1], [1.17, 3.38, 19.68], [3.35, 2.17, 18.72], [1.07, 6.15, 29.14], [3.21, 4.82, 28.38], [1.07, 4.82, 26.85], [3.21, 3.48, 25.99], [1.07, 6.16, 24.39], [3.23, 4.83, 23.56], [1.08, 4.82, 21.98], [3.28, 3.5, 21.2], [1.15, 6.07, 19.55], [3.42, 4.82, 18.81], [1.07, 8.82, 29.14], [3.21, 7.49, 28.38], [1.07, 7.49, 26.85], [3.21, 6.15, 25.99], [1.07, 8.83, 24.39], [3.2, 7.5, 23.55], [1.09, 7.46, 21.99], [3.23, 6.16, 21.1], [0.98, 8.72, 19.68], [3.08, 7.51, 18.72]], "largest_force_eV_per_A": 0.01}, "run_times": ["structure search with the learned potential PET-MAD and D3 (64 atoms): 118 s on 16 vCPUs (AMD EPYC).", "r²SCAN+rVV10 relaxation of a slab in our DFT code, 3 runs (24 to 64 atoms): 40 to 290 s each on 16 vCPUs (AMD EPYC).", "r²SCAN+rVV10 single point of a slab in our DFT code, 3 runs (24 to 64 atoms): 29 to 131 s each on 16 vCPUs (AMD EPYC)."]}